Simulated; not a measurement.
{"formula": "Bi2S3", "space_group": "Pnma", "property": "a calculation that gave no result", "of": {"calculation": "a search for hops in a learned potential", "settings": {"ion": "S", "by": "interstitial"}}, "method": {"name": "a search for hops in a learned potential, for the crystal as relaxed in r²SCAN+rVV10", "program": "UPET 0.3.1, and our DFT code"}, "notes": ["The remaining notes are on the crystal's structure and ground state.", "Without spin–orbit coupling, the gap in r²SCAN+rVV10 of a compound of Pb, Bi or Po can be far wider than the real one, as it is in PbTe and Bi₂Te₃.", "With spin–orbit coupling a gap in r²SCAN+rVV10 is usually too narrow, so it needn't be nearer the real one than the gap without."], "caution": "The crystal's structure or ground state is in some doubt; see the notes after the results.", "structure": {"cell": {"a": 11.361, "b": 3.987, "c": 11.076}, "sites": [["Bi", "4c", 0.0133, 0.25, 0.1743], ["Bi", "4c", 0.3393, 0.25, 0.9672], ["S", "4c", 0.0491, 0.25, 0.6286], ["S", "4c", 0.2141, 0.25, 0.3067], ["S", "4c", 0.3784, 0.25, 0.5572]], "relaxed_in": "r²SCAN+rVV10", "starting_structure": "a measured one from the Crystallography Open Database"}, "ground_state": {"method": "r²SCAN+rVV10", "program": "our DFT code", "energy_above_hull_meV_per_atom": 0, "magnetic_order": "none"}, "notes_on_the_results": {"notes": ["No barrier is given for interstitial S, since the learned potential PET-MAD lets the extra S bond to another, as a neutral atom would and an ion wouldn't, so it may have missed the ion's own hops. So DFT had no sound path to calculate. The search ran in the learned potential PET-MAD, in a supercell of 60 atoms that repeats every 11.1 Å, with the crystal's lattice held. The interstitial and its saddles were then relaxed again in a cell of 240 atoms (19.9 Å), whose energies are given. The potential has no notion of charge. The interstitial can rest in several forms. Form A is at (0.22, 0.09, 0.81), with 2 Bi at 2.65 to 2.98 Å and 1 S at 2.04 Å. Form B, which is 0.06 eV higher, is a pair of S atoms 2.03 Å apart that share one S3 site. Form C, which is 0.10 eV higher, is at (0.31, 0.03, 0.25), with 2 Bi at 2.72 to 3.17 Å, 1 S at 2.05 Å and 1 more S at 2.67 Å. Form D, which is 0.23 eV higher, is at (0.11, 0.25, 0.73), with 2 Bi at 2.72 to 2.82 Å and 1 S at 2.02 Å. Energies are counted from the interstitial's lowest form. The interstitial's lowest hops are one from form A to form C, of 0.86 Å, with its saddle at 0.20 eV; one from form A to form C, in which 2 atoms move together, by 1.55 and 1.54 Å, at 0.20 eV; one from form C to form C, in which 2 atoms move together, by 1.55 and 1.55 Å, at 0.20 eV; one from form A to form A, in which 2 atoms move together, by 1.54 and 1.54 Å, at 0.21 eV; one from form A to form D, of 1.68 Å, at 0.31 eV. Of 40 candidate hops, 15 were followed to a saddle. As the potential relaxes them, without DFT, the hops that it followed to a saddle cross the crystal along b at 0.31 eV. That figure doesn't count as a value. Every barrier, place, length and energy here, but the perfect crystal's, comes from structures that the learned potential relaxed and DFT didn't. In the supercell the potential has 0.29 eV for the saddle that limits its own easiest path, and on the same structures, with no atom moved, a second potential, PET-OMat, has 0.31 eV.", "The remaining notes are on the crystal's structure and ground state.", "Only estimates put some other structures of this formula higher, so one may still be lower. They rest partly on a stored DFT result in ABINIT's r²SCAN, shifted by a fit to the scale of our DFT code's r²SCAN+rVV10, and partly on a structure that a learned potential relaxed, and DFT didn't."]}, "run_times": {"this_calculation": ["The learned potential PET-MAD, relaxations and nudged elastic bands for an interstitial's hops (61 atoms, at least 15 paths, minima and saddles relaxed again with 241 atoms): 37 min on 16 vCPUs (Intel Xeon)."]}}